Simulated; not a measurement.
{"formula": "RaZnCm2S5", "space_group": "I4/mcm", "property": "altermagnetism and spin splitting", "method": {"name": "r²SCAN", "program": "dft", "known_error": "Its classing of a given order agreed with a second analysis for all 137 antiferromagnets in our tests, and r²SCAN overstated the largest splitting by 40% in the one metal that we set against photoemission (Yang et al., arXiv:2405.12575)."}, "notes": ["These values belong to the calculated collinear order, which may well not be the real one, and another order would have others.", "The remaining notes are on the crystal's structure and ground state.", "Nearly all the compounds of Cm and Ra from which the hull is built are copies of like elements' compounds, so a missing competing phase is likelier than usual.", "The gap in r²SCAN is typically 20 to 30% too narrow, by our tests.", "r²SCAN can choose the wrong magnetic order, or give one to a crystal that really has none."], "values": {"is_altermagnet": true, "largest_spin_moment_within_a_sphere_μB": 6.7, "wave_type": "d", "mean_splitting_in_the_top_1_eV_of_filled_states_eV": 0.033, "mean_splitting_in_the_bottom_1_eV_of_empty_states_eV": 0.02, "largest_splitting_in_those_filled_states_eV": 0.204, "is_clearly_below_other_sorts_of_order": false, "best_other_order_less_best_altermagnet_meV_per_magnetic_atom": 0.0}, "structure": {"cell": {"a": 7.856, "c": 13.684}, "sites": [["Ra", "4a", 0, 0, 0.25], ["Zn", "4b", 0, 0.5, 0.25], ["Cm", "8h", 0.1627, 0.6627, 0], ["S", "4c", 0, 0, 0], ["S", "16l", 0.1472, 0.6472, 0.3684]], "relaxed_in": "r²SCAN", "starting_structure": "a guess, made by putting other elements into another crystal's structure, with its cell estimated from like compounds, by learned potentials and a fit to DFT's volumes"}, "ground_state": {"method": "r²SCAN", "program": "dft", "energy_above_hull_meV_per_atom": 24, "magnetic_order": "antiferromagnetic"}, "notes_on_the_results": {"notes": ["In the calculated order, spins are parallel out to 3.62 Å, and opposed in all of the Cm–Cm pairs at 4.16 Å and in none at 5.88 Å. The real crystal's pattern can be another.", "It is an altermagnet, of d-wave type. No translation or inversion takes one spin's atoms to the other's, but a fourfold rotation does. So the two spins' bands are split, with a sign that changes across two surfaces through Γ. Of the orders that were searched, the best that isn't an altermagnet lies within 0.5 meV per Cm of it, which is too close to rank. That compares the best order of each sort on the structure and k-points of the search's rougher runs, and so leaves out what each gains by relaxing. The two oppose about the same shares of the near pairs of spins, so a list of orders by those shares may show them as one. An order that alternates from cell to cell is no altermagnet. For each of the 3 distinct ways to double the cell, the one that is most like this order was also run, with no atom moved from this order's own relaxed structure. The lowest of those, which alternates across the (001) planes, lies within 0.5 meV per Cm of it, which is too close to rank. The energy that is given for the best other order counts the lowest of the doubled cells too.", "The splittings leave out spin–orbit coupling, and are between each band and the same band of the other spin at its k-point. A mean splitting is over a mesh of 251 k-points that is skewed to keep off the planes where symmetry allows no splitting. The largest splitting found in the top 1 eV of the filled states is 0.20 eV, between −1.05 and −0.84 eV from the valence top, at a point near k = (0.29, 0.29, 0). Bands are paired in order of energy, which understates a splitting where they cross. Here k is in the reciprocal axes of the conventional cell."]}, "run_times": {"this_property": ["r²SCAN single point with band energies (18 atoms, 5×5×5 k-mesh, bands at 125 k-points, spin-polarised): 1.8 min on 16 vCPUs (Intel Xeon).", "r²SCAN single point, 4 runs (spin-polarised): from 43 s (36 atoms, 32 k-points) to 84 s (18 atoms, 4×4×4 k-mesh) on 16 vCPUs (Intel Xeon), summing to 4.3 min.", "Together these used 97 vCPU-minutes."]}}